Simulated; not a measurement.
{"material": "amorphous SiO₂/largely crystalline HfO₂ with an oxide layer of 75% Ce and 25% Ga", "family": "dipole layers between amorphous silica and largely crystalline hafnia", "design": {"dopant": "Ce", "codopant": "Ga", "share": 25}, "added_cations_1e14_per_cm2": {"Ce": 5.44, "Ga": 1.81}, "method": "Learned potentials made this structure. NEP89 quenched the two films, and PET-MAD relaxed them, and then, with every mass set to 25 u, melted the middle of the stack at 5000 K, held it at 3200 K for 4.5 ps, cooled it to 1400 K in 9 ps and then to 100 K, and relaxed it. r²SCAN at 500 eV (PAW, Γ point, dipole correction) then relaxed it for up to 12 steps, towards 0.12 eV/Å. Atoms tagged 0 stayed where the potentials put them, and those tagged 2 moved as one body. The undoped stacks' and crystalline oxides' values were calculated beforehand in the DFT code, with the same PAW files. A threshold shift is the vacuum step of a blank, which is the same stack with a layer of HfO₂, less this stack's.", "check_against_measurements": "This method missed its check: for six elements, differences between mean shifts were 0.32 V off, where 0.25 was allowed and predicting no change gives 0.44. That supports a large change's direction, and not its size. The other quantities are unchecked. No measured shift was compared for Ce. No measured shift was compared for Ga.", "limits": "There is no silicon channel, gate metal or fixed charge, and the layer was put at the interface by hand. The potentials have no explicit long-range electrostatics. PET-MAD's energies favour large dipoles more than r²SCAN's do, so it probably exaggerates differences between layers. The slab's free faces can set its gap. The melt's height is fixed by an assumed volume for each oxide, which the added thickness mostly repeats.", "note": "This is one small glass. Its step scatters from glass to glass by 0.6 to 1.2 V, depending on the layer, so only the mean of many is a prediction. A state's shares are as the DFT code divides it among the atoms, and another division would give other shares.", "zero_of_the_shifts": "The blank only adds HfO₂ to HfO₂, which should shift nothing, yet its vacuum step lies 0.26 ± 0.05 V from that of the stack with no layer, for an unknown cause. So the zero of these shifts is unsure by about that much, and those from the blank were mostly more negative than the measured ones.", "threshold_shift_of_all_cells_V": {"mean": -0.463, "standard_error": 0.065, "cells": 123, "mean_from_the_stack_with_no_layer": -0.201}, "r2SCAN": {"vacuum_step_hafnia_less_silica_eV": -1.15, "slab_gap_eV": 1.563, "highest_filled_state_shares": {"O": 0.89, "Si": 0.0, "Hf": 0.03, "Ce": 0.07, "Ga": 0.0}, "lowest_empty_state_shares": {"O": 0.03, "Si": 0.0, "Hf": 0.0, "Ce": 0.97, "Ga": 0.0}, "threshold_shift_V": -0.278, "largest_force_left_eV_per_angstrom": 0.079, "dopants": {"Ce": {"effective_coordination_number": 4.53, "oxygen_bond_angstrom": 2.198, "share_of_its_oxygens_on_Si": 0.42, "share_of_its_oxygens_on_Hf": 0.5}, "Ga": {"effective_coordination_number": 4.34, "oxygen_bond_angstrom": 1.871, "share_of_its_oxygens_on_Si": 0.5, "share_of_its_oxygens_on_Hf": 0.12}}, "Si_O_Si_bridges": 40, "oxygens_on_one_Si": 16, "O_O_bonds": 0}, "structure_from_the_learned_potentials": {"cell_angstrom": [10.5, 10.5, 29.0], "elements": "O Si Si Si O O O Si O O O Si Si O Si O Si Si Si O Si O O Si O O O Si Si O O O O O Si O O Si O O Si O O O O Si O O Si O O O O Si O Si O O O Si Si O O Si O O O O O O O O O O O O O O O Hf O O O Hf O O O Hf O O Hf O Hf O O O O Hf O O O Hf O O Hf O O Hf Hf Hf O O O Hf O Hf O O O O O Hf Hf Hf Hf O O O Hf Hf O O Hf O O O Hf Hf Hf O Hf O O O Ce O O Ce O O Ce Ga O O O O O Ga Ce O O Ce O O Ce O O", "tags": "00111100000110111001000110100110001110100111110011010100111110001101111012212111111212121221211121122221122121122121221212122111122212221121222111111111111111111111111", "positions_angstrom": [[3.377, 3.662, 5.753], [4.443, 4.417, 6.737], [7.157, 6.582, 8.934], [7.186, 2.952, 11.249], [5.236, 8.134, 12.314], [2.232, 5.784, 10.683], [4.053, 10.207, 8.202], [3.452, 9.07, 7.199], [10.32, 10.194, 5.567], [0.429, 7.787, 6.85], [9.6, 4.135, 7.064], [5.616, 9.662, 11.974], [4.793, 0.395, 9.425], [0.727, 4.237, 5.109], [6.116, 1.884, 16.817], [4.086, 1.824, 9.601], [1.191, 6.963, 11.009], [1.226, 7.245, 8.198], [0.24, 4.218, 8.183], [10.236, 6.302, 11.448], [5.361, 7.169, 6.681], [0.87, 9.965, 8.022], [9.397, 2.346, 5.076], [9.054, 7.463, 11.15], [0.639, 1.308, 9.93], [4.699, 8.564, 6.295], [8.135, 1.743, 10.705], [9.644, 3.925, 5.478], [10.428, 0.563, 8.697], [1.877, 7.879, 12.122], [9.033, 10.353, 9.255], [4.219, 6.012, 6.614], [7.773, 5.666, 7.709], [6.551, 6.678, 5.689], [0.421, 2.688, 10.79], [6.23, 3.186, 9.934], [10.301, 3.717, 9.658], [0.819, 9.331, 6.521], [7.174, 1.603, 18.062], [2.749, 7.837, 8.037], [1.814, 3.294, 5.956], [8.399, 7.401, 9.641], [7.169, 9.896, 11.354], [5.594, 0.034, 13.333], [6.345, 5.961, 10.192], [2.751, 4.548, 11.578], [6.019, 4.172, 6.344], [0.948, 5.666, 8.294], [7.709, 0.312, 10.064], [6.4, 0.432, 9.105], [9.992, 1.498, 7.443], [1.783, 2.015, 14.625], [1.41, 1.772, 5.546], [4.647, 3.33, 9.655], [2.364, 9.515, 6.071], [7.235, 5.285, 6.199], [2.744, 5.026, 13.147], [1.859, 3.238, 11.29], [0.798, 7.79, 9.663], [9.319, 3.757, 15.405], [6.824, 5.694, 11.719], [4.112, 3.984, 8.262], [5.928, 7.349, 8.209], [10.37, 1.303, 5.862], [6.632, 2.474, 12.69], [7.832, 4.41, 11.543], [1.483, 3.366, 7.554], [7.634, 9.796, 15.247], [4.585, 10.117, 10.815], [5.712, 5.532, 12.856], [4.176, 4.148, 10.964], [8.346, 4.826, 5.083], [3.513, 6.804, 18.13], [3.398, 5.295, 22.107], [10.396, 0.044, 22.104], [5.484, 3.382, 16.978], [6.896, 7.822, 21.916], [0.188, 4.482, 14.801], [5.135, 5.721, 15.777], [3.562, 7.912, 19.835], [2.993, 1.662, 18.045], [8.157, 4.535, 14.541], [9.422, 2.193, 14.977], [10.397, 3.821, 23.492], [1.606, 1.377, 20.292], [8.645, 2.527, 23.864], [8.075, 7.129, 15.545], [1.647, 1.158, 22.386], [5.078, 9.143, 19.691], [5.146, 7.78, 23.872], [3.398, 3.82, 23.489], [10.163, 9.216, 18.145], [5.148, 1.157, 22.386], [2.392, 9.962, 16.329], [1.798, 8.991, 19.622], [7.158, 9.272, 17.958], [3.395, 2.569, 21.903], [8.636, 10.473, 18.62], [5.153, 1.913, 20.17], [1.651, 4.968, 23.923], [3.397, 0.042, 22.1], [8.647, 6.413, 22.403], [1.646, 2.527, 23.857], [7.864, 6.897, 12.163], [1.901, 5.469, 18.428], [8.647, 10.224, 23.92], [10.398, 5.297, 22.111], [6.761, 8.052, 19.737], [10.396, 9.077, 23.499], [6.691, 8.31, 16.244], [2.318, 4.767, 16.603], [5.147, 2.526, 23.858], [10.389, 2.572, 21.905], [8.5, 5.39, 18.481], [5.147, 4.966, 23.922], [10.409, 7.9, 19.71], [10.388, 7.824, 21.917], [8.644, 7.781, 23.878], [8.558, 1.355, 20.258], [6.896, 2.57, 21.904], [4.086, 2.988, 14.612], [8.646, 1.16, 22.389], [6.971, 2.725, 19.802], [5.149, 6.409, 22.4], [6.898, 3.819, 23.491], [8.58, 9.154, 20.117], [5.217, 6.649, 20.3], [1.349, 3.814, 19.41], [5.112, 5.325, 17.782], [3.397, 9.076, 23.495], [6.899, 5.296, 22.108], [1.648, 10.222, 23.917], [10.388, 2.556, 19.804], [5.146, 10.222, 23.918], [1.644, 7.781, 23.87], [8.649, 4.968, 23.924], [2.284, 3.934, 14.856], [3.268, 2.625, 19.7], [6.897, 9.075, 23.498], [3.744, 4.424, 19.008], [1.647, 6.41, 22.4], [6.898, 0.042, 22.104], [3.395, 7.82, 21.915], [8.586, 6.645, 20.148], [1.602, 0.075, 18.094], [10.191, 1.356, 18.218], [6.638, 4.488, 18.951], [3.719, 0.377, 14.998], [5.116, 0.646, 16.607], [0.464, 7.68, 14.43], [5.902, 4.034, 14.55], [0.252, 1.712, 13.744], [9.064, 4.179, 16.947], [10.447, 6.327, 18.326], [10.258, 10.493, 13.623], [2.744, 9.434, 13.747], [8.88, 3.886, 19.755], [0.777, 9.041, 13.167], [7.799, 0.694, 13.842], [4.914, 8.497, 15.266], [6.744, 6.776, 17.96], [3.865, 7.477, 13.755], [10.155, 2.49, 12.184], [1.692, 6.579, 20.261], [9.425, 6.483, 14.128], [9.698, 8.709, 11.888], [6.876, 2.057, 15.378]]}, "structure_after_r2SCAN": {"cell_angstrom": [10.5, 10.5, 29.0], "elements": "O Si Si Si O O O Si O O O Si Si O Si O Si Si Si O Si O O Si O O O Si Si O O O O O Si O O Si O O Si O O O O Si O O Si O O O O Si O Si O O O Si Si O O Si O O O O O O O O O O O O O O O Hf O O O Hf O O O Hf O O Hf O Hf O O O O Hf O O O Hf O O Hf O O Hf Hf Hf O O O Hf O Hf O O O O O Hf Hf Hf Hf O O O Hf Hf O O Hf O O O Hf Hf Hf O Hf O O O Ce O O Ce O O Ce Ga O O O O O Ga Ce O O Ce O O Ce O O", "tags": "00111100000110111001000110100110001110100111110011010100111110001101111012212111111212121221211121122221122121122121221212122111122212221121222111111111111111111111111", "positions_angstrom": [[3.377, 3.662, 5.753], [4.443, 4.417, 6.737], [7.156, 6.58, 8.928], [7.207, 2.949, 11.232], [5.213, 8.092, 12.202], [2.226, 5.753, 10.62], [4.053, 10.207, 8.202], [3.452, 9.07, 7.199], [10.32, 10.194, 5.567], [0.429, 7.787, 6.85], [9.6, 4.135, 7.064], [5.588, 9.625, 11.905], [4.801, 0.408, 9.401], [0.727, 4.237, 5.109], [6.101, 1.801, 16.72], [4.109, 1.838, 9.6], [1.188, 6.93, 10.945], [1.226, 7.245, 8.198], [0.24, 4.218, 8.183], [10.236, 6.294, 11.414], [5.361, 7.169, 6.681], [0.87, 9.965, 8.022], [9.397, 2.346, 5.076], [9.056, 7.472, 11.125], [0.656, 1.293, 9.926], [4.699, 8.564, 6.295], [8.159, 1.749, 10.666], [9.644, 3.925, 5.478], [10.428, 0.563, 8.697], [1.895, 7.862, 12.022], [9.035, 10.344, 9.244], [4.219, 6.012, 6.614], [7.773, 5.666, 7.709], [6.551, 6.678, 5.689], [0.43, 2.668, 10.776], [6.26, 3.207, 9.913], [10.306, 3.705, 9.658], [0.819, 9.331, 6.521], [7.189, 1.444, 17.903], [2.749, 7.837, 8.037], [1.814, 3.294, 5.956], [8.396, 7.411, 9.625], [7.152, 9.901, 11.324], [5.517, -0.008, 13.264], [6.362, 5.958, 10.196], [2.754, 4.532, 11.524], [6.019, 4.172, 6.344], [0.948, 5.666, 8.294], [7.713, 0.32, 10.038], [6.406, 0.447, 9.083], [9.992, 1.498, 7.443], [1.786, 1.904, 14.568], [1.41, 1.772, 5.546], [4.677, 3.338, 9.642], [2.364, 9.515, 6.071], [7.235, 5.285, 6.199], [2.717, 5.023, 13.089], [1.875, 3.216, 11.271], [0.773, 7.793, 9.642], [9.31, 3.607, 15.33], [6.853, 5.692, 11.717], [4.112, 3.984, 8.262], [5.928, 7.349, 8.209], [10.37, 1.303, 5.862], [6.64, 2.436, 12.648], [7.862, 4.405, 11.541], [1.483, 3.366, 7.554], [7.462, 9.538, 15.06], [4.563, 10.109, 10.769], [5.757, 5.506, 12.865], [4.196, 4.152, 10.952], [8.346, 4.826, 5.083], [3.529, 6.645, 18.013], [3.395, 5.07, 21.937], [10.394, -0.181, 21.934], [5.489, 3.305, 16.92], [6.894, 7.597, 21.746], [0.195, 4.314, 14.744], [5.516, 5.824, 15.904], [3.543, 7.766, 19.69], [2.904, 1.514, 17.801], [8.195, 4.416, 14.443], [9.392, 2.047, 14.92], [10.395, 3.596, 23.322], [1.606, 1.153, 20.103], [8.643, 2.302, 23.694], [8.217, 6.998, 15.423], [1.644, 0.932, 22.216], [5.096, 8.955, 19.595], [5.144, 7.554, 23.702], [3.395, 3.594, 23.319], [10.136, 9.002, 17.957], [5.146, 0.931, 22.216], [2.497, 9.751, 16.161], [1.784, 8.81, 19.427], [7.108, 9.049, 17.742], [3.393, 2.343, 21.733], [8.598, 10.251, 18.413], [5.138, 1.7, 19.971], [1.648, 4.742, 23.753], [3.394, -0.184, 21.93], [8.645, 6.188, 22.233], [1.644, 2.302, 23.687], [7.893, 6.899, 12.16], [1.91, 5.285, 18.297], [8.645, 9.998, 23.75], [10.395, 5.072, 21.941], [6.776, 7.877, 19.603], [10.394, 8.851, 23.329], [6.629, 7.9, 16.12], [2.398, 4.734, 16.421], [5.145, 2.301, 23.688], [10.387, 2.347, 21.735], [8.534, 5.185, 18.436], [5.145, 4.741, 23.752], [10.417, 7.716, 19.547], [10.386, 7.598, 21.747], [8.642, 7.555, 23.708], [8.556, 1.11, 20.087], [6.893, 2.345, 21.734], [4.104, 2.981, 14.529], [8.644, 0.935, 22.219], [6.981, 2.498, 19.669], [5.147, 6.183, 22.23], [6.896, 3.594, 23.321], [8.575, 8.954, 19.929], [5.215, 6.415, 20.062], [1.302, 3.586, 19.152], [5.167, 5.222, 17.879], [3.395, 8.85, 23.325], [6.897, 5.07, 21.938], [1.646, 9.997, 23.747], [10.386, 2.309, 19.63], [5.144, 9.997, 23.748], [1.642, 7.555, 23.7], [8.646, 4.743, 23.754], [2.29, 3.841, 14.733], [3.248, 2.388, 19.497], [6.895, 8.849, 23.328], [3.699, 4.235, 18.91], [1.645, 6.184, 22.23], [6.896, -0.183, 21.934], [3.392, 7.595, 21.745], [8.634, 6.442, 20.059], [1.538, -0.128, 17.843], [10.149, 1.141, 18.022], [6.658, 4.307, 18.955], [3.713, 0.418, 14.897], [5.08, 0.589, 16.516], [0.583, 7.555, 14.294], [5.956, 4.029, 14.554], [0.236, 1.6, 13.702], [9.036, 3.993, 16.862], [10.449, 6.141, 18.19], [10.217, 10.387, 13.659], [2.672, 9.498, 13.574], [8.892, 3.646, 19.653], [0.761, 9.006, 13.086], [7.74, 0.545, 13.812], [4.871, 8.36, 15.097], [6.902, 6.578, 17.925], [3.725, 7.544, 13.614], [10.174, 2.447, 12.175], [1.702, 6.385, 20.096], [9.546, 6.314, 14.036], [9.729, 8.733, 11.8], [6.853, 1.985, 15.284]]}, "run_times": ["melt and quench of 2 cells with the learned potential PET-MAD, 64 runs (167 atoms): 2,063 to 5,001 s each on 4 vCPUs (AMD EPYC, Intel Xeon).", "r²SCAN relaxation, 128 runs (167 atoms): 434 to 13,799 s each on 16 vCPUs (AMD EPYC, Intel Xeon).", "HSE06 single point, 4 runs (167 atoms): 563 to 1,136 s each on 16 vCPUs (AMD EPYC, Intel Xeon)."]}